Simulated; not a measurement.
{"formula": "AcPuTe2", "space_group": "R-3m", "property": "magnetic ground state among collinear orders", "method": {"name": "r²SCAN+rVV10", "program": "dft", "known_error": "On compounds of Ce, Yb and the actinides in our tests, it told rightly whether a magnet has a net moment or is an antiferromagnet in 29 of 41, and gave moments to 30 of 43 that have no magnetic order."}, "notes": ["The moments are spins alone, and a site's is that within a sphere whose radius is about 0.4 of its atom's shortest bond.", "The values with spin–orbit coupling rest on a further run, with no atom moved and the spins started along c. All the others leave it out. A small change in an actinide's spin doesn't show that the coupling matters little.", "The polarisation is averaged over about 0.1 eV.", "A partly filled 5f shell has several states in r²SCAN, and a calculation can end in one that is up to 0.1 eV per atom above the lowest, with another gap and another ranking of the magnetic orders. In our tests, r²SCAN's volumes for metals with moments on plutonium ran from 6% too small to 10% too large.", "The moments on plutonium are the spins alone, without the orbital moment, which opposes the spin and is usually as large or larger. The real moments on plutonium, and their order, may be quite different, and in many such metals they vanish. With five 5f electrons plutonium's real moment is about 1 μB at most, and with six it is zero, so a larger spin here doesn't mean a larger real moment.", "DFT can miss strong correlation in the 5f bands of plutonium, so the real states at the Fermi level may be quite different.", "r²SCAN+rVV10 can give a metal moments that are too large, or that the real one lacks, and can choose the wrong order."], "caution": "Some of these results are doubtful; see the notes after them.", "structure": {"cell": {"a": 4.583, "c": 22.652}, "sites": [["Ac", "3a", 0, 0, 0], ["Pu", "3b", 0, 0, 0.5], ["Te", "6c", 0, 0, 0.2443]], "relaxed_in": "r²SCAN+rVV10", "starting_structure": "a calculated one from the Alexandria database"}, "values": {"magnetic_order": "ferromagnetic", "kind_of_order_is_decided_in_this_method": true, "net_moment_μB_per_formula_unit": 5.88, "magnetisation_T": 0.5, "site_moments_μB": {"Pu": 5.39, "Te": -0.03}, "spin_polarisation_at_fermi_level_percent": 36, "with_spin_orbit": {"sizes_of_spin_moments_μB": {"Pu": 5.18}, "net_spin_moment_μB_per_formula_unit": 5.68}, "without_it_on_the_same_k_points": {"sizes_of_spin_moments_μB": {"Pu": 5.39}, "net_spin_moment_μB_per_formula_unit": 5.87}, "list_of_orders": [{"order": "parallel spins", "energy_meV_per_magnetic_atom": 0}, {"order": "spins opposed in 1/3 of the Pu–Pu pairs at 4.59 Å and 1/6 at 8.00 Å", "energy_meV_per_magnetic_atom": 6.8}, {"order": "spins opposed in 2/3 of the Pu–Pu pairs at 4.59 Å and 1/3 at 8.00 Å", "energy_meV_per_magnetic_atom": 27}, {"order": "spins opposed in 2/3 of the Pu–Pu pairs at 4.59 Å and 2/3 at 8.00 Å", "energy_meV_per_magnetic_atom": 31}]}, "ground_state": {"method": "r²SCAN+rVV10", "program": "dft", "energy_above_hull_meV_per_atom": 0}, "notes_on_the_results": {"notes": ["By their coarse meshes of k-points, the list's energies can be several meV off.", "This is the lowest state found from nine collinear starts. The list's distances and energies, per Pu, are from rougher runs with fewer k-points, on the structure relaxed from parallel spins. With the two compared states relaxed and with the full k-points, the best other state lies 5.1 meV per Pu higher. The best other state turns over less often than the simplest orders do, as with two layers up and two down, or unevenly, as with one spin in four. Against parallel spins, the lowest of the simplest lies at +23 meV per Pu with the full k-points. The list leaves out further states, from +80 up.", "Spin–orbit coupling takes the ground state's density of states at the Fermi level from 0.64 to 0.89 per eV per atom. So large a change may come from a sharp peak, and is then unreliable."]}}